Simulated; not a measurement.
{"formula": "AgSn2(PO4)3", "space_group": "R-3c", "property": "lattice thermal conductivity", "of": {"temperature_K": 300}, "method": {"name": "harmonic phonons by finite displacements in r²SCAN", "program": "Our DFT code for the forces and phonopy 4.13 for the interpolation, with our own scripts for the force constants and sums", "known_error": "In our tests of r²SCAN, 11 of 136 crystals with a measured structure had an imaginary mode, and in 7 crystals whose lowest mode was at 20i to 73i cm⁻¹, VASP's lay within 9 cm⁻¹ of it."}, "notes": ["The values leave out spin–orbit coupling.", "The remaining notes are on the crystal's structure and ground state.", "r²SCAN puts Cu's and Ag's filled d levels too high, so such a compound's gap is typically 0.8 to 1.5 eV too narrow, and can close."], "caution": "Some of these results are doubtful; see the notes after them.", "values": {"conductivity_W_per_m_K": null}, "structure": {"cell": {"a": 8.658, "c": 22.618}, "sites": [["Ag", "6b", 0, 0, 0], ["Sn", "12c", 0, 0, 0.147], ["P", "18e", 0.2915, 0, 0.25], ["O", "36f", 0.0232, 0.1899, 0.9114], ["O", "36f", 0.0275, 0.2089, 0.1942]], "relaxed_in": "r²SCAN", "starting_structure": "a calculated one from the Materials Cloud three-dimensional crystals database, as copied in the data set Massive Atomic Diversity"}, "ground_state": {"method": "r²SCAN", "program": "our DFT code", "energy_above_hull_meV_per_atom": 0, "magnetic_order": "none"}, "notes_on_the_results": {"notes": ["No conductivity was calculated, since the Boltzmann equation needs every phonon to be real.", "There are imaginary modes at 2 of the 4 wavevectors that were calculated. The lowest calculated mode is 68i cm⁻¹ at Γ. It has 99% of its kinetic energy on O, and moves the atoms mostly perpendicular to c. O moves furthest. So the crystal would distort at 0 K, unless zero-point motion prevents it. Heat can make such a structure stable, which harmonic phonons can't show."]}, "run_times": {"this_property": ["Our DFT code, r²SCAN single point, 86 runs: from 11 s (36 atoms, 4×4×4 k-mesh) to 2.9 min (72 atoms, 32 k-points) on 16 vCPUs, summing to 81 min.", "Our DFT code, r²SCAN DFPT permittivity and Born charges with their ground state (36 atoms, 25 k-points, further k-points of its own for the field's response): 40 s on 16 vCPUs (AMD EPYC).", "phonopy, phonon spectrum and thermal properties from given force constants (36 atoms): 33 s on 4 vCPUs (Intel Xeon).", "phonopy, phonon density of states from given force constants (36 atoms): 10 s on 4 vCPUs (Intel Xeon).", "Together these used 22 vCPU-hours."]}}